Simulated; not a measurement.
{"formula": "Ni6Zn2Al", "space_group": "P-62m", "property": "relaxed structure and formation energy", "method": {"name": "r²SCAN", "program": "dft", "known_error": "On alloys and other crystals with few anions or none in our tests, it missed measured formation enthalpies by 0.05 eV per atom and volumes by 1.5% on average. Its competing phases and elements may have used any of our builds. Put on one zero, their energies agreed within 0.13 meV per atom in nine of ten, but about one magnetic run in fifty ended in another state."}, "notes": ["A learned potential took the relaxation's first steps, and DFT finished it. No distortion of lower symmetry was looked for, except any that an order of spins or orbitals brings, so the crystal may be unstable against one.", "The hull is built from a list of measured and predicted phases of these elements, in the same method. Most of those were relaxed by a learned potential and then loosely by DFT, which in a few left the potential's cell as it was.", "In our tests the cohesive energies of 22 transition metals missed by 0.4 eV per atom on average, and a compound carries its elements' errors in proportion.", "The states at the Fermi level are averaged over about 0.1 eV.", "A label such as Ni1 counts that element's sites, in the structure's order.", "The formation energy is relative to ferromagnetic fcc Ni, hcp Zn and fcc Al.", "Our list of phases has no other structure of this formula, so none was compared."], "values": {"formation_energy_eV_per_atom": -0.182, "energy_above_hull_meV_per_atom": 119, "cohesive_energy_eV_per_atom": 4.01, "band_gap_eV": 0.0, "states_at_fermi_level_per_eV_per_atom": 0.57, "unenhanced_sommerfeld_coefficient_mJ_per_K2_per_mol_of_atoms": 1.34, "density_g_per_cm3": 8.35, "volume_Å3_per_atom": 11.27, "magnetic_order": "none", "dimensions_of_bonding": 3, "is_polar": false, "nearest_neighbours_Å": {"Ni–Zn": 2.39, "Ni–Al": 2.4}, "neighbours": {"Ni1": "2 Zn at 2.39 Å, 2 Al at 2.40 Å and 8 Ni (2 at 2.53, 4 at 2.60 and 2 at 2.64 Å) [anticuboctahedron]", "Ni2": "1 Al at 2.46 Å, 4 Zn at 2.52 Å and 8 Ni (2 at 2.53, 4 at 2.60 and 2 at 2.64 Å)", "Zn": "9 Ni (3 at 2.39 and 6 at 2.52 Å) and 2 Zn at 2.53 Å", "Al": "9 Ni (6 at 2.40 and 3 at 2.46 Å) and 2 Al at 2.53 Å"}, "lowest_mixture_of_other_formulas": [{"formula": "Ni3Al", "space_group": "Pm-3m", "share_of_atoms": 0.444, "formation_energy_eV_per_atom": -0.424, "structure_is_from": "the Materials Project"}, {"formula": "NiZn", "space_group": "P4/mmm", "share_of_atoms": 0.444, "formation_energy_eV_per_atom": -0.254, "structure_is_from": "the Materials Project"}, {"formula": "Ni", "share_of_atoms": 0.111}], "energy_above_that_mixture_meV_per_atom": 119}, "structure": {"cell": {"a": 6.807, "c": 2.527}, "sites": [["Ni", "3f", 0.2993, 0, 0], ["Ni", "3g", 0.6393, 0, 0.5], ["Zn", "2c", "1/3", "2/3", 0], ["Al", "1b", 0, 0, 0.5]], "relaxed_in": "r²SCAN", "before_relaxation": {"source": "a calculated one from the Alexandria database", "space_group": "P-62m", "cell": {"a": 6.889, "c": 2.567}, "sites": [["Ni", "3f", 0.2978, 0, 0], ["Ni", "3g", 0.6391, 0, 0.5], ["Zn", "2c", "1/3", "2/3", 0], ["Al", "1b", 0, 0, 0.5]]}}, "notes_on_the_results": {"notes": ["No lower state came from starting with parallel or opposed spins."]}, "run_times": {"relaxation_and_ground_state": ["The learned potential PET-OMat, first guess at the structure, which DFT may not use (9 atoms): 10 s on 4 vCPUs (AMD EPYC).", "r²SCAN single point, 11 runs: from 17 s (9 atoms, 350 k-points, light settings) to 60 s (9 atoms, 350 k-points, spin-polarised, light settings) on 4 vCPUs (Intel Xeon), summing to 6.8 min.", "r²SCAN single point (18 atoms, 252 k-points, spin-polarised, light settings): 22 s on 16 vCPUs (AMD EPYC).", "r²SCAN relaxation (9 atoms, 540 k-points, 7 steps): 49 s on 4 vCPUs (Intel Xeon).", "r²SCAN single point with band energies (9 atoms, 576 k-points, bands at 204 k-points): 61 s on 4 vCPUs (Intel Xeon).", "Together these used 41 vCPU-minutes."]}}